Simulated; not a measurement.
{"formula": "ScTe5", "space_group": "Cmcm", "property": "relaxed structure and formation energy", "method": {"name": "r²SCAN+rVV10", "program": "dft", "known_error": "On layered crystals in our tests, it missed measured formation enthalpies by 0.08 eV per atom and volumes by 1.9% on average. Its competing phases and elements may have used one too. Put on one zero, their energies agreed within 0.13 meV per atom in nine of ten, but about one magnetic run in fifty ended in another state."}, "notes": ["The values with spin–orbit coupling rest on a further run, with no atom moved. All the others leave it out.", "The hull is built from a list of measured and predicted phases of these elements, in the same method. Most of those were relaxed by a learned potential and then loosely by DFT, which in a few left the potential's cell as it was.", "In our tests the cohesive energies of 22 transition metals missed by 0.4 eV per atom on average, and a compound carries its elements' errors in proportion.", "The states at the Fermi level are averaged over about 0.1 eV.", "A label such as Te1 counts that element's sites, in the structure's order.", "The formation energy is relative to hcp Sc (ferromagnetic in r²SCAN+rVV10, unlike the real metal; the moments lower that metal by about 40 meV per Sc atom) and trigonal Te.", "Our list of phases has no other structure of this formula, so none was compared."], "structure": {"cell": {"a": 3.853, "b": 15.277, "c": 13.679}, "sites": [["Sc", "4c", 0, 0.1838, 0.25], ["Te", "4c", 0, 0.8321, 0.25], ["Te", "8f", 0, 0.29, 0.067], ["Te", "8f", 0, 0.4378, 0.6508]], "relaxed_in": "r²SCAN+rVV10", "before_relaxation": {"source": "a calculated one from the Alexandria database", "space_group": "Cmcm", "cell": {"a": 3.882, "b": 16.277, "c": 13.798}, "sites": [["Sc", "4c", 0, 0.1868, 0.25], ["Te", "4c", 0, 0.827, 0.25], ["Te", "8f", 0, 0.2867, 0.0691], ["Te", "8f", 0, 0.4281, 0.651]]}}, "values": {"formation_energy_eV_per_atom": -0.54, "energy_above_hull_meV_per_atom": 60, "cohesive_energy_eV_per_atom": 3.33, "band_gap_eV": 0.0, "states_at_fermi_level_per_eV_per_atom": 0.26, "unenhanced_sommerfeld_coefficient_mJ_per_K2_per_mol_of_atoms": 0.61, "density_g_per_cm3": 5.63, "volume_Å3_per_atom": 33.55, "magnetic_order": "none", "formation_energy_with_spin_orbit_eV_per_atom": -0.54, "band_gap_with_spin_orbit_eV": 0.0, "states_at_fermi_level_with_spin_orbit_per_eV_per_atom": 0.27, "dimensions_of_bonding": 2, "is_polar": false, "nearest_neighbours_Å": {"Te–Te": 2.71, "Sc–Te": 2.97}, "neighbours": {"Sc": "8 Te (2 at 2.97, 2 at 2.98 and 4 at 3.00 Å)", "Te1": "2 Sc at 2.97 Å and 4 Te at 3.22 Å", "Te2": "4 Te (2 at 2.93 and 2 at 3.22 Å) and 1 Sc at 2.98 Å", "Te3": "1 Te at 2.71 Å and 2 Sc at 3.00 Å"}, "shortest_distances_of_other_pairs_Å": {"Sc–Sc": 3.85}, "lowest_mixture_of_other_formulas": [{"formula": "Te", "share_of_atoms": 0.583}, {"formula": "Sc2Te3", "space_group": "Fddd", "share_of_atoms": 0.417, "formation_energy_eV_per_atom": -1.442, "structure_is_from": "the Materials Project"}], "energy_above_that_mixture_meV_per_atom": 60}, "notes_on_the_results": {"notes": ["DFT reaches this structure both by itself and after a learned potential has taken the relaxation's first steps. No distortion of lower symmetry was looked for, except any that an order of spins or orbitals brings, so the crystal may be unstable against one.", "Through its 8 Te, Sc shares faces with 2 Sc.", "The strongest bonds, judged by their lengths, form layers, and the shortest contact between those is Te–Te at 4.23 Å.", "No lower state came from starting with parallel spins.", "Its electrons could fill whole bands, but these overlap the next by at least 1.47 eV."]}, "run_times": {"relaxation_and_ground_state": ["The learned potential PET-MAD, first guess at the structure, which DFT may not use (12 atoms): 10 s on 4 vCPUs (Intel Xeon).", "r²SCAN+rVV10 single point, 4 runs (12 atoms): from 12 s (24 k-points, spin-polarised) to 28 s (96 k-points, spin-polarised, light settings) on 4 vCPUs, summing to 77 s.", "r²SCAN+rVV10 single point (12 atoms, 96 k-points, spin-polarised, light settings): 10 s on 16 vCPUs (Intel Xeon).", "r²SCAN+rVV10 relaxation, 3 runs (12 atoms): from 27 s (48 k-points, 6 steps) to 85 s (96 k-points, 9 steps) on 4 vCPUs, summing to 2.5 min.", "r²SCAN+rVV10 relaxation (12 atoms, 240 k-points, 8 steps): 20 s on 16 vCPUs (AMD EPYC).", "r²SCAN+rVV10 single point with band energies (12 atoms, 144 k-points, bands at 124 k-points): 3 s on one H100 GPU.", "r²SCAN+rVV10 single point with density of states (12 atoms, 81 k-points, 648-point k-mesh for the density of states): 3 s on one H100 GPU.", "r²SCAN+rVV10+SOC single point with density of states (12 atoms, 81 k-points, 648-point k-mesh for the density of states): 4 s on one H100 GPU.", "Together these used 24 vCPU-minutes and 11 s of an H100."]}}